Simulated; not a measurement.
{"material": "amorphous Hf₀.₉Nd₀.₁O₁.₉₅ on GaN", "family": "amorphous insulators on GaN and silicon carbide", "design": {"channel": "GaN", "host": "Hf", "guest": "Nd", "share": 0.1, "nitrogen": 0}, "what": "one periodic stack of amorphous Hf₀.₉Nd₀.₁O₁.₉₅ and GaN(0001), with two interfaces", "formula": "Ga120Hf32Nd4H18N120O79", "method": "Quenched from the melt with the learned potential PET-MAD, and partly relaxed in r²SCAN (our DFT code) with the channel's inner planes held. The barriers use this stack's line-up, HSE06 edges for the channel, and dielectric-dependent PBE0 edges for the vibrating glass. The channel is two mirrored halves, whose backs are capped with hydrogen and face each other across a gap.", "check_against_measurements": {"summary": "Barriers for holes were compared with 18 photoemission values from three groups, mostly of simple oxides on GaN. A change of insulator within one group's values was 0.63 eV off, against 1.03 eV for predicting no change, but among the metal oxides alone it was hardly better than predicting no change. Barriers for electrons failed the same check (1.6 eV off, no better than no change), and oxynitrides, the interface's own dipole and the other properties are unchecked.", "properties": {"barrier for holes": {"bar": "missed, with an error in a change of 0.63 eV, where 0.5 was allowed and predicting no change gives 1.03", "least_change_taken_as_resolved": "0.65 eV"}}, "failed": {"barrier for electrons": "an error in a change of 1.63 eV, against a bar of 0.50 and 1.60 for predicting no change"}}, "known_limit": "Against 12 measured cases on GaN and SiC, ten of this method's conduction edges were within about 0.8 eV, as often high as low. MgO's was about 3 eV too low, and that of an oxide of Al and Ti 1.5 eV too high. So a change in the barrier for electrons between insulators was no better than predicting none. Where our DFT code holds a lanthanide's 4f shell in the core, it uses pslibrary's PAW files with an added f projector. That projector was set by agreement with VASP, so a repeat in VASP isn't wholly independent.", "caveats": ["The learned potential treated Nd as La. DFT has Nd with its 4f shell in the core, so the edges leave out any 4f levels.", "By our own rule, a cell is partly crystallised if its cations' strongest Bragg peak is over half a perfect crystal's. Glassy ones have 0.15 to 0.4 of it, and some lie between.", "The hybrid's gaps of these glasses can miss those of real films by about 2 eV either way. Silica's is 9.9 eV against a measured 8.9 (Afanas'ev and Stesmans, 2000), and MgO's barriers on GaN are 2.3 eV for holes and 0.1 for electrons, against a measured 1.2 and 2.8 (Supardan and colleagues, 2019)."], "against_photoemission": "This very pair wasn't compared. In the check's HfO₂ on GaN, the barrier for holes is 0.31 eV above the median of 2 series of measurements (whose values span 1.3 eV). This design may miss by another amount.", "quench_ps": 13.8, "partly_crystallised": false, "strongest_bragg_peak_of_the_cations": 0.284, "barriers_ev": {"electrons": 1.839, "holes": 1.132}, "r2scan_gap_at_one_k_point_ev": 2.429, "largest_force_left_ev_angstrom": 0.104, "structure_from_learned_potential": {"lattice_angstrom": [[9.567, 5.524, 0.0], [-9.567, 5.524, 0.0], [0.0, 0.0, 46.362]], "sites_fractional": [["Ga", 0.9986, 0.4999, 0.6036], ["Ga", 0.1673, 0.8349, 0.6058], ["Ga", 0.9985, 0.0004, 0.6069], ["Ga", 0.165, 0.3367, 0.603], ["Ga", 0.3383, 0.675, 0.6073], ["Ga", 0.3282, 0.1666, 0.6068], ["Ga", 0.4958, 0.4984, 0.6045], ["Ga", 0.6677, 0.8357, 0.6032], ["Ga", 0.5056, 0.0043, 0.6043], ["Ga", 0.6633, 0.3355, 0.603], ["Ga", 0.8317, 0.6657, 0.6047], ["Ga", 0.8366, 0.1729, 0.6049], ["N", 0.1683, 0.668, 0.5921], ["N", 0.3347, 0.0025, 0.5929], ["N", 0.1624, 0.1664, 0.5915], ["N", 0.3339, 0.506, 0.5917], ["N", 0.5021, 0.837, 0.5904], ["N", 0.4942, 0.3315, 0.5909], ["N", 0.6648, 0.6651, 0.5915], ["N", 0.8348, 0.0048, 0.5916], ["N", 0.6697, 0.1719, 0.5905], ["N", 0.8324, 0.5015, 0.5907], ["N", 0.9991, 0.8338, 0.5918], ["N", 0.0001, 0.3365, 0.5899], ["Ga", 0.1677, 0.6672, 0.5496], ["Ga", 0.3335, 0.0006, 0.5498], ["Ga", 0.1659, 0.1659, 0.5495], ["Ga", 0.3337, 0.5017, 0.5493], ["Ga", 0.4998, 0.8334, 0.5488], ["Ga", 0.4985, 0.3326, 0.549], ["Ga", 0.6665, 0.6661, 0.549], ["Ga", 0.8343, 0.0012, 0.5494], ["Ga", 0.6673, 0.1671, 0.5488], ["Ga", 0.8335, 0.5004, 0.5487], ["Ga", 0.0001, 0.8337, 0.5496], ["Ga", 0.9997, 0.3335, 0.5484], ["N", 0.0, 0.5, 0.5354], ["N", 0.1667, 0.8333, 0.5354], ["N", 0.0, 0.0, 0.5354], ["N", 0.1667, 0.3333, 0.5354], ["N", 0.3333, 0.6667, 0.5354], ["N", 0.3333, 0.1667, 0.5354], ["N", 0.5, 0.5, 0.5354], ["N", 0.6667, 0.8333, 0.5354], ["N", 0.5, 0.0, 0.5354], ["N", 0.6667, 0.3333, 0.5354], ["N", 0.8333, 0.6667, 0.5354], ["N", 0.8333, 0.1667, 0.5354], ["Ga", 0.0, 0.5, 0.4931], ["Ga", 0.1667, 0.8333, 0.4931], ["Ga", 0.0, 0.0, 0.4931], ["Ga", 0.1667, 0.3333, 0.4931], ["Ga", 0.3333, 0.6667, 0.4931], ["Ga", 0.3333, 0.1667, 0.4931], ["Ga", 0.5, 0.5, 0.4931], ["Ga", 0.6667, 0.8333, 0.4931], ["Ga", 0.5, 0.0, 0.4931], ["Ga", 0.6667, 0.3333, 0.4931], ["Ga", 0.8333, 0.6667, 0.4931], ["Ga", 0.8333, 0.1667, 0.4931], ["N", 0.1667, 0.6667, 0.4793], ["N", 0.3333, 1.0, 0.4793], ["N", 0.1667, 0.1667, 0.4793], ["N", 0.3333, 0.5, 0.4793], ["N", 0.5, 0.8333, 0.4793], ["N", 0.5, 0.3333, 0.4793], ["N", 0.6667, 0.6667, 0.4793], ["N", 0.8333, 1.0, 0.4793], ["N", 0.6667, 0.1667, 0.4793], ["N", 0.8333, 0.5, 0.4793], ["N", 0.0, 0.8333, 0.4793], ["N", 1.0, 0.3333, 0.4793], ["Ga", 0.1667, 0.6667, 0.4371], ["Ga", 0.3333, 1.0, 0.4371], ["Ga", 0.1667, 0.1667, 0.4371], ["Ga", 0.3333, 0.5, 0.4371], ["Ga", 0.5, 0.8333, 0.4371], ["Ga", 0.5, 0.3333, 0.4371], ["Ga", 0.6667, 0.6667, 0.4371], ["Ga", 0.8333, 1.0, 0.4371], ["Ga", 0.6667, 0.1667, 0.4371], ["Ga", 0.8333, 0.5, 0.4371], ["Ga", 0.0, 0.8333, 0.4371], ["Ga", 1.0, 0.3333, 0.4371], ["N", 0.0, 0.5, 0.4233], ["N", 0.1667, 0.8333, 0.4233], ["N", 0.0, 0.0, 0.4233], ["N", 0.1667, 0.3333, 0.4233], ["N", 0.3333, 0.6667, 0.4233], ["N", 0.3333, 0.1667, 0.4233], ["N", 0.5, 0.5, 0.4233], ["N", 0.6667, 0.8333, 0.4233], ["N", 0.5, 0.0, 0.4233], ["N", 0.6667, 0.3333, 0.4233], ["N", 0.8333, 0.6667, 0.4233], ["N", 0.8333, 0.1667, 0.4233], ["Ga", 0.0, 0.5, 0.3811], ["Ga", 0.1667, 0.8333, 0.3811], ["Ga", 0.0, 0.0, 0.3811], ["Ga", 0.1667, 0.3333, 0.3811], ["Ga", 0.3333, 0.6667, 0.3811], ["Ga", 0.3333, 0.1667, 0.3811], ["Ga", 0.5, 0.5, 0.3811], ["Ga", 0.6667, 0.8333, 0.3811], ["Ga", 0.5, 0.0, 0.3811], ["Ga", 0.6667, 0.3333, 0.3811], ["Ga", 0.8333, 0.6667, 0.3811], ["Ga", 0.8333, 0.1667, 0.3811], ["N", 0.1667, 0.6667, 0.3673], ["N", 0.3333, 1.0, 0.3673], ["N", 0.1667, 0.1667, 0.3673], ["N", 0.3333, 0.5, 0.3673], ["N", 0.5, 0.8333, 0.3673], ["N", 0.5, 0.3333, 0.3673], ["N", 0.6667, 0.6667, 0.3673], ["N", 0.8333, 1.0, 0.3673], ["N", 0.6667, 0.1667, 0.3673], ["N", 0.8333, 0.5, 0.3673], ["N", 0.0, 0.8333, 0.3673], ["N", 1.0, 0.3333, 0.3673], ["H", 0.3333, 1.0, 0.3453], ["H", 0.1667, 0.1667, 0.3453], ["H", 0.3333, 0.5, 0.3453], ["H", 0.5, 0.8333, 0.3453], ["H", 0.6667, 0.6667, 0.3453], ["H", 0.6667, 0.1667, 0.3453], ["H", 0.8333, 0.5, 0.3453], ["H", 0.0, 0.8333, 0.3453], ["H", 1.0, 0.3333, 0.3453], ["Ga", 0.0005, 0.4983, 0.9984], ["Ga", 0.1664, 0.8316, 0.999], ["Ga", 0.0001, 0.9987, 0.0007], ["Ga", 0.1653, 0.3321, 0.9991], ["Ga", 0.3343, 0.6614, 0.9973], ["Ga", 0.3342, 0.1665, 0.0006], ["Ga", 0.4993, 0.4987, 0.0027], ["Ga", 0.6694, 0.8377, 0.0022], ["Ga", 0.4957, 0.9956, 0.0008], ["Ga", 0.6681, 0.335, 0.0013], ["Ga", 0.836, 0.6664, 0.0012], ["Ga", 0.8349, 0.1669, 0.0007], ["N", 0.1679, 0.664, 0.0122], ["N", 0.3309, 0.9988, 0.0138], ["N", 0.1683, 0.1681, 0.0139], ["N", 0.3313, 0.4955, 0.0139], ["N", 0.497, 0.8295, 0.0136], ["N", 0.5012, 0.3323, 0.0145], ["N", 0.6681, 0.6665, 0.0145], ["N", 0.8367, 0.0035, 0.0148], ["N", 0.6659, 0.1659, 0.0137], ["N", 0.8356, 0.4996, 0.0139], ["N", 0.0009, 0.832, 0.014], ["N", 0.0012, 0.3342, 0.0135], ["Ga", 0.1672, 0.6661, 0.0549], ["Ga", 0.3326, 0.9997, 0.0559], ["Ga", 0.1671, 0.1675, 0.0558], ["Ga", 0.3323, 0.4995, 0.0559], ["Ga", 0.4987, 0.832, 0.0558], ["Ga", 0.5001, 0.3329, 0.0565], ["Ga", 0.6673, 0.6667, 0.0565], ["Ga", 0.8344, 0.001, 0.0565], ["Ga", 0.6667, 0.1664, 0.056], ["Ga", 0.8343, 0.4999, 0.0561], ["Ga", 0.0007, 0.8335, 0.056], ["Ga", 0.0007, 0.3339, 0.0557], ["N", 0.0, 0.5, 0.0698], ["N", 0.1667, 0.8333, 0.0698], ["N", 0.0, 0.0, 0.0698], ["N", 0.1667, 0.3333, 0.0698], ["N", 0.3333, 0.6667, 0.0698], ["N", 0.3333, 0.1667, 0.0698], ["N", 0.5, 0.5, 0.0698], ["N", 0.6667, 0.8333, 0.0698], ["N", 0.5, 0.0, 0.0698], ["N", 0.6667, 0.3333, 0.0698], ["N", 0.8333, 0.6667, 0.0698], ["N", 0.8333, 0.1667, 0.0698], ["Ga", 0.0, 0.5, 0.112], ["Ga", 0.1667, 0.8333, 0.112], ["Ga", 0.0, 0.0, 0.112], ["Ga", 0.1667, 0.3333, 0.112], ["Ga", 0.3333, 0.6667, 0.112], ["Ga", 0.3333, 0.1667, 0.112], ["Ga", 0.5, 0.5, 0.112], ["Ga", 0.6667, 0.8333, 0.112], ["Ga", 0.5, 0.0, 0.112], ["Ga", 0.6667, 0.3333, 0.112], ["Ga", 0.8333, 0.6667, 0.112], ["Ga", 0.8333, 0.1667, 0.112], ["N", 0.1667, 0.6667, 0.1258], ["N", 0.3333, 1.0, 0.1258], ["N", 0.1667, 0.1667, 0.1258], ["N", 0.3333, 0.5, 0.1258], ["N", 0.5, 0.8333, 0.1258], ["N", 0.5, 0.3333, 0.1258], ["N", 0.6667, 0.6667, 0.1258], ["N", 0.8333, 1.0, 0.1258], ["N", 0.6667, 0.1667, 0.1258], ["N", 0.8333, 0.5, 0.1258], ["N", 0.0, 0.8333, 0.1258], ["N", 1.0, 0.3333, 0.1258], ["Ga", 0.1667, 0.6667, 0.1681], ["Ga", 0.3333, 1.0, 0.1681], ["Ga", 0.1667, 0.1667, 0.1681], ["Ga", 0.3333, 0.5, 0.1681], ["Ga", 0.5, 0.8333, 0.1681], ["Ga", 0.5, 0.3333, 0.1681], ["Ga", 0.6667, 0.6667, 0.1681], ["Ga", 0.8333, 1.0, 0.1681], ["Ga", 0.6667, 0.1667, 0.1681], ["Ga", 0.8333, 0.5, 0.1681], ["Ga", 0.0, 0.8333, 0.1681], ["Ga", 1.0, 0.3333, 0.1681], ["N", 0.0, 0.5, 0.1819], ["N", 0.1667, 0.8333, 0.1819], ["N", 0.0, 0.0, 0.1819], ["N", 0.1667, 0.3333, 0.1819], ["N", 0.3333, 0.6667, 0.1819], ["N", 0.3333, 0.1667, 0.1819], ["N", 0.5, 0.5, 0.1819], ["N", 0.6667, 0.8333, 0.1819], ["N", 0.5, 0.0, 0.1819], ["N", 0.6667, 0.3333, 0.1819], ["N", 0.8333, 0.6667, 0.1819], ["N", 0.8333, 0.1667, 0.1819], ["Ga", 0.0, 0.5, 0.2241], ["Ga", 0.1667, 0.8333, 0.2241], ["Ga", 0.0, 0.0, 0.2241], ["Ga", 0.1667, 0.3333, 0.2241], ["Ga", 0.3333, 0.6667, 0.2241], ["Ga", 0.3333, 0.1667, 0.2241], ["Ga", 0.5, 0.5, 0.2241], ["Ga", 0.6667, 0.8333, 0.2241], ["Ga", 0.5, 0.0, 0.2241], ["Ga", 0.6667, 0.3333, 0.2241], ["Ga", 0.8333, 0.6667, 0.2241], ["Ga", 0.8333, 0.1667, 0.2241], ["N", 0.1667, 0.6667, 0.2379], ["N", 0.3333, 1.0, 0.2379], ["N", 0.1667, 0.1667, 0.2379], ["N", 0.3333, 0.5, 0.2379], ["N", 0.5, 0.8333, 0.2379], ["N", 0.5, 0.3333, 0.2379], ["N", 0.6667, 0.6667, 0.2379], ["N", 0.8333, 1.0, 0.2379], ["N", 0.6667, 0.1667, 0.2379], ["N", 0.8333, 0.5, 0.2379], ["N", 0.0, 0.8333, 0.2379], ["N", 1.0, 0.3333, 0.2379], ["H", 0.3333, 1.0, 0.2599], ["H", 0.1667, 0.1667, 0.2599], ["H", 0.3333, 0.5, 0.2599], ["H", 0.5, 0.8333, 0.2599], ["H", 0.6667, 0.6667, 0.2599], ["H", 0.6667, 0.1667, 0.2599], ["H", 0.8333, 0.5, 0.2599], ["H", 0.0, 0.8333, 0.2599], ["H", 1.0, 0.3333, 0.2599], ["Hf", 0.6284, 0.4734, 0.6723], ["O", 0.6615, 0.9101, 0.7523], ["O", 0.111, 0.038, 0.7769], ["O", 0.5557, 0.0232, 0.6432], ["Hf", 0.5004, 0.3392, 0.9333], ["O", 0.4541, 0.3601, 0.6977], ["Nd", 0.5983, 0.6145, 0.8652], ["Hf", 0.6514, 0.1804, 0.8738], ["Hf", 0.5366, 0.8573, 0.6684], ["O", 0.8351, 0.6551, 0.7828], ["O", 0.9902, 0.6753, 0.9088], ["O", 0.9184, 0.726, 0.6956], ["O", 0.162, 0.3544, 0.643], ["O", 0.8599, 0.2519, 0.6972], ["O", 0.1116, 0.5823, 0.6922], ["O", 0.5332, 0.7958, 0.8579], ["Hf", 0.0323, 0.3712, 0.6731], ["O", 0.5905, 0.5082, 0.8261], ["O", 0.0722, 0.3497, 0.7859], ["O", 0.6634, 0.3378, 0.9598], ["O", 0.5002, 0.007, 0.9614], ["O", 0.8194, 0.6452, 0.646], ["O", 0.1344, 0.8001, 0.7359], ["O", 0.9681, 0.968, 0.6458], ["O", 0.377, 0.1402, 0.7387], ["O", 0.3386, 0.3405, 0.7875], ["Hf", 0.9612, 0.2579, 0.8211], ["O", 0.6303, 0.7669, 0.8034], ["Hf", 0.2474, 0.5991, 0.8509], ["O", 0.8572, 0.0476, 0.8032], ["O", 0.4766, 0.9964, 0.8688], ["O", 0.6424, 0.6523, 0.6873], ["O", 0.3458, 0.1951, 0.9604], ["Hf", 0.0143, 0.6645, 0.6666], ["Hf", 0.6264, 0.5588, 0.7862], ["O", 0.1697, 0.0026, 0.9093], ["Hf", 0.3312, 0.9362, 0.8321], ["O", 0.5001, 0.623, 0.7597], ["Hf", 0.257, 0.7106, 0.7235], ["O", 0.168, 0.8266, 0.96], ["O", 0.827, 0.6504, 0.9605], ["Hf", 0.5092, 0.8591, 0.896], ["O", 0.5987, 0.2409, 0.8392], ["Hf", 0.6254, 0.7326, 0.7257], ["O", 0.9398, 0.5206, 0.7471], ["O", 0.0261, 0.168, 0.9092], ["O", 0.3854, 0.097, 0.7976], ["Hf", 0.9047, 0.9825, 0.7671], ["O", 0.6976, 0.8418, 0.9637], ["O", 0.2367, 0.5912, 0.7547], ["Hf", 0.7368, 0.0883, 0.7271], ["Hf", 0.3029, 0.3214, 0.6675], ["Hf", 0.6211, 0.2092, 0.7972], ["O", 0.1316, 0.4742, 0.9097], ["Hf", 0.6529, 0.155, 0.9413], ["O", 0.6496, 0.3354, 0.643], ["Hf", 0.9881, 0.3095, 0.93], ["O", 0.8558, 0.2157, 0.6444], ["O", 0.9836, 0.4935, 0.6442], ["O", 0.0255, 0.0109, 0.9621], ["O", 0.4448, 0.7414, 0.7063], ["O", 0.2118, 0.8274, 0.7975], ["Hf", 0.2409, 0.1659, 0.8083], ["O", 0.3922, 0.8727, 0.752], ["Hf", 0.3215, 0.5336, 0.922], ["Hf", 0.4667, 0.7748, 0.7819], ["O", 0.537, 0.9635, 0.8081], ["Hf", 0.274, 0.9596, 0.7617], ["O", 0.1033, 0.191, 0.834], ["O", 0.8243, 0.3092, 0.8026], ["O", 0.377, 0.7214, 0.6456], ["O", 0.547, 0.2144, 0.9097], ["O", 0.7343, 0.9138, 0.6965], ["Hf", 0.6678, 0.6783, 0.944], ["O", 0.5219, 0.5046, 0.962], ["O", 0.6656, 0.0441, 0.908], ["O", 0.1697, 0.3409, 0.6972], ["O", 0.6728, 0.8287, 0.6433], ["O", 0.3414, 0.3545, 0.9171], ["O", 0.1414, 0.315, 0.9582], ["O", 0.0598, 0.4491, 0.8401], ["O", 0.8229, 0.3305, 0.9109], ["Nd", 0.2147, 0.3649, 0.7512], ["O", 0.3564, 0.544, 0.8762], ["Hf", 0.1613, 0.147, 0.9371], ["O", 0.6524, 0.1841, 0.7501], ["Hf", 0.6971, 0.9283, 0.8318], ["O", 0.5496, 0.7031, 0.9132], ["O", 0.8303, 0.8182, 0.7406], ["Hf", 0.8244, 0.8291, 0.6701], ["O", 0.7864, 0.1319, 0.8515], ["O", 0.2249, 0.7633, 0.8563], ["O", 0.2939, 0.1702, 0.6456], ["O", 0.8038, 0.8611, 0.8566], ["O", 0.5902, 0.042, 0.6955], ["Hf", 0.8545, 0.5183, 0.9318], ["Hf", 0.5645, 0.3043, 0.7338], ["O", 0.684, 0.3506, 0.6964], ["Nd", 0.043, 0.5574, 0.7895], ["O", 0.2248, 0.0326, 0.8432], ["Hf", 0.1771, 0.8256, 0.9195], ["O", 0.4762, 0.4653, 0.6449], ["O", 0.3278, 0.6525, 0.8118], ["O", 0.1494, 0.8169, 0.6453], ["O", 0.9736, 0.4759, 0.9584], ["O", 0.9333, 0.1305, 0.7419], ["O", 0.6005, 0.3603, 0.7772], ["O", 0.3403, 0.6207, 0.9597], ["Hf", 0.6929, 0.2039, 0.6673], ["O", 0.322, 0.7681, 0.9118], ["Hf", 0.8841, 0.6564, 0.7395], ["Nd", 0.0305, 0.0204, 0.8698], ["O", 0.8296, 0.1821, 0.9605], ["O", 0.6684, 0.5383, 0.7358], ["O", 0.6709, 0.5205, 0.9139]]}, "structure_after_r2scan": {"lattice_angstrom": [[9.567, 5.524, 0.0], [-9.567, 5.524, 0.0], [0.0, 0.0, 46.362]], "sites_fractional": [["Ga", 0.999, 0.4986, 0.6033], ["Ga", 0.1683, 0.8341, 0.6054], ["Ga", 0.9997, 0.9994, 0.6067], ["Ga", 0.1665, 0.3363, 0.6028], ["Ga", 0.3395, 0.674, 0.6075], ["Ga", 0.3289, 0.165, 0.6066], ["Ga", 0.4968, 0.4969, 0.6049], ["Ga", 0.6686, 0.8341, 0.6034], ["Ga", 0.5066, 0.0028, 0.6046], ["Ga", 0.6645, 0.3344, 0.6032], ["Ga", 0.8331, 0.6644, 0.6047], ["Ga", 0.8375, 0.1717, 0.6049], ["N", 0.1696, 0.667, 0.5919], ["N", 0.3363, 0.0015, 0.5927], ["N", 0.1638, 0.166, 0.5914], ["N", 0.3358, 0.5055, 0.5917], ["N", 0.5033, 0.8361, 0.5905], ["N", 0.4954, 0.3305, 0.591], ["N", 0.6656, 0.6634, 0.5916], ["N", 0.8354, 0.0035, 0.5915], ["N", 0.6704, 0.1707, 0.5906], ["N", 0.8329, 0.5, 0.5905], ["N", 0.0, 0.8328, 0.5915], ["N", 0.0011, 0.3354, 0.5898], ["Ga", 0.168, 0.667, 0.5497], ["Ga", 0.3339, 0.0006, 0.5499], ["Ga", 0.166, 0.1659, 0.5494], ["Ga", 0.3342, 0.5018, 0.5495], ["Ga", 0.4999, 0.8334, 0.549], ["Ga", 0.4987, 0.3326, 0.5491], ["Ga", 0.6665, 0.6658, 0.5492], ["Ga", 0.8343, 0.001, 0.5494], ["Ga", 0.6674, 0.167, 0.5489], ["Ga", 0.8333, 0.5002, 0.5487], ["Ga", 0.0, 0.8335, 0.5495], ["Ga", 0.9998, 0.3333, 0.5484], ["N", 0.0, 0.5, 0.5354], ["N", 0.1667, 0.8333, 0.5354], ["N", 0.0, 0.0, 0.5354], ["N", 0.1667, 0.3333, 0.5354], ["N", 0.3333, 0.6667, 0.5354], ["N", 0.3333, 0.1667, 0.5354], ["N", 0.5, 0.5, 0.5354], ["N", 0.6667, 0.8333, 0.5354], ["N", 0.5, 0.0, 0.5354], ["N", 0.6667, 0.3333, 0.5354], ["N", 0.8333, 0.6667, 0.5354], ["N", 0.8333, 0.1667, 0.5354], ["Ga", 0.0, 0.5, 0.4931], ["Ga", 0.1667, 0.8333, 0.4931], ["Ga", 0.0, 0.0, 0.4931], ["Ga", 0.1667, 0.3333, 0.4931], ["Ga", 0.3333, 0.6667, 0.4931], ["Ga", 0.3333, 0.1667, 0.4931], ["Ga", 0.5, 0.5, 0.4931], ["Ga", 0.6667, 0.8333, 0.4931], ["Ga", 0.5, 0.0, 0.4931], ["Ga", 0.6667, 0.3333, 0.4931], ["Ga", 0.8333, 0.6667, 0.4931], ["Ga", 0.8333, 0.1667, 0.4931], ["N", 0.1667, 0.6667, 0.4793], ["N", 0.3333, 1.0, 0.4793], ["N", 0.1667, 0.1667, 0.4793], ["N", 0.3333, 0.5, 0.4793], ["N", 0.5, 0.8333, 0.4793], ["N", 0.5, 0.3333, 0.4793], ["N", 0.6667, 0.6667, 0.4793], ["N", 0.8333, 1.0, 0.4793], ["N", 0.6667, 0.1667, 0.4793], ["N", 0.8333, 0.5, 0.4793], ["N", 0.0, 0.8333, 0.4793], ["N", 1.0, 0.3333, 0.4793], ["Ga", 0.1667, 0.6667, 0.4371], ["Ga", 0.3333, 1.0, 0.4371], ["Ga", 0.1667, 0.1667, 0.4371], ["Ga", 0.3333, 0.5, 0.4371], ["Ga", 0.5, 0.8333, 0.4371], ["Ga", 0.5, 0.3333, 0.4371], ["Ga", 0.6667, 0.6667, 0.4371], ["Ga", 0.8333, 1.0, 0.4371], ["Ga", 0.6667, 0.1667, 0.4371], ["Ga", 0.8333, 0.5, 0.4371], ["Ga", 0.0, 0.8333, 0.4371], ["Ga", 1.0, 0.3333, 0.4371], ["N", 0.0, 0.5, 0.4233], ["N", 0.1667, 0.8333, 0.4233], ["N", 0.0, 0.0, 0.4233], ["N", 0.1667, 0.3333, 0.4233], ["N", 0.3333, 0.6667, 0.4233], ["N", 0.3333, 0.1667, 0.4233], ["N", 0.5, 0.5, 0.4233], ["N", 0.6667, 0.8333, 0.4233], ["N", 0.5, 0.0, 0.4233], ["N", 0.6667, 0.3333, 0.4233], ["N", 0.8333, 0.6667, 0.4233], ["N", 0.8333, 0.1667, 0.4233], ["Ga", 0.0, 0.5, 0.3811], ["Ga", 0.1667, 0.8333, 0.3811], ["Ga", 0.0, 0.0, 0.3811], ["Ga", 0.1667, 0.3333, 0.3811], ["Ga", 0.3333, 0.6667, 0.3811], ["Ga", 0.3333, 0.1667, 0.3811], ["Ga", 0.5, 0.5, 0.3811], ["Ga", 0.6667, 0.8333, 0.3811], ["Ga", 0.5, 0.0, 0.3811], ["Ga", 0.6667, 0.3333, 0.3811], ["Ga", 0.8333, 0.6667, 0.3811], ["Ga", 0.8333, 0.1667, 0.3811], ["N", 0.1667, 0.6667, 0.3673], ["N", 0.3333, 1.0, 0.3673], ["N", 0.1667, 0.1667, 0.3673], ["N", 0.3333, 0.5, 0.3673], ["N", 0.5, 0.8333, 0.3673], ["N", 0.5, 0.3333, 0.3673], ["N", 0.6667, 0.6667, 0.3673], ["N", 0.8333, 1.0, 0.3673], ["N", 0.6667, 0.1667, 0.3673], ["N", 0.8333, 0.5, 0.3673], ["N", 0.0, 0.8333, 0.3673], ["N", 1.0, 0.3333, 0.3673], ["H", 0.3333, 1.0, 0.3453], ["H", 0.1667, 0.1667, 0.3453], ["H", 0.3333, 0.5, 0.3453], ["H", 0.5, 0.8333, 0.3453], ["H", 0.6667, 0.6667, 0.3453], ["H", 0.6667, 0.1667, 0.3453], ["H", 0.8333, 0.5, 0.3453], ["H", 0.0, 0.8333, 0.3453], ["H", 1.0, 0.3333, 0.3453], ["Ga", 0.9994, 0.4986, 0.9985], ["Ga", 0.1652, 0.8315, 0.0003], ["Ga", 0.9994, 0.9985, 0.001], ["Ga", 0.1638, 0.3315, 0.9998], ["Ga", 0.3337, 0.6613, 0.9972], ["Ga", 0.3339, 0.167, 0.0006], ["Ga", 0.4992, 0.4998, 0.0021], ["Ga", 0.6686, 0.8378, 0.0025], ["Ga", 0.4949, 0.9965, 0.0012], ["Ga", 0.6672, 0.3346, 0.0006], ["Ga", 0.8346, 0.6668, 0.0006], ["Ga", 0.833, 0.1668, 0.0002], ["N", 0.1675, 0.6634, 0.0125], ["N", 0.33, 0.9996, 0.0142], ["N", 0.168, 0.1677, 0.0142], ["N", 0.3311, 0.4955, 0.014], ["N", 0.4962, 0.8299, 0.0137], ["N", 0.5013, 0.3333, 0.0142], ["N", 0.6676, 0.6667, 0.0146], ["N", 0.8361, 0.0044, 0.0148], ["N", 0.6656, 0.1668, 0.0138], ["N", 0.8343, 0.4998, 0.0136], ["N", 0.9987, 0.8313, 0.0144], ["N", 0.999, 0.3339, 0.0136], ["Ga", 0.167, 0.6657, 0.055], ["Ga", 0.3326, 1.0, 0.0561], ["Ga", 0.1671, 0.1674, 0.0559], ["Ga", 0.3325, 0.4995, 0.0558], ["Ga", 0.4985, 0.8321, 0.0558], ["Ga", 0.5002, 0.3331, 0.0562], ["Ga", 0.6672, 0.6666, 0.0564], ["Ga", 0.8343, 0.0013, 0.0564], ["Ga", 0.6668, 0.1668, 0.0559], ["Ga", 0.834, 0.5001, 0.0558], ["Ga", 0.9999, 0.8331, 0.0561], ["Ga", 0.0001, 0.3337, 0.0557], ["N", 0.0, 0.5, 0.0698], ["N", 0.1667, 0.8333, 0.0698], ["N", 0.0, 0.0, 0.0698], ["N", 0.1667, 0.3333, 0.0698], ["N", 0.3333, 0.6667, 0.0698], ["N", 0.3333, 0.1667, 0.0698], ["N", 0.5, 0.5, 0.0698], ["N", 0.6667, 0.8333, 0.0698], ["N", 0.5, 0.0, 0.0698], ["N", 0.6667, 0.3333, 0.0698], ["N", 0.8333, 0.6667, 0.0698], ["N", 0.8333, 0.1667, 0.0698], ["Ga", 0.0, 0.5, 0.112], ["Ga", 0.1667, 0.8333, 0.112], ["Ga", 0.0, 0.0, 0.112], ["Ga", 0.1667, 0.3333, 0.112], ["Ga", 0.3333, 0.6667, 0.112], ["Ga", 0.3333, 0.1667, 0.112], ["Ga", 0.5, 0.5, 0.112], ["Ga", 0.6667, 0.8333, 0.112], ["Ga", 0.5, 0.0, 0.112], ["Ga", 0.6667, 0.3333, 0.112], ["Ga", 0.8333, 0.6667, 0.112], ["Ga", 0.8333, 0.1667, 0.112], ["N", 0.1667, 0.6667, 0.1258], ["N", 0.3333, 1.0, 0.1258], ["N", 0.1667, 0.1667, 0.1258], ["N", 0.3333, 0.5, 0.1258], ["N", 0.5, 0.8333, 0.1258], ["N", 0.5, 0.3333, 0.1258], ["N", 0.6667, 0.6667, 0.1258], ["N", 0.8333, 1.0, 0.1258], ["N", 0.6667, 0.1667, 0.1258], ["N", 0.8333, 0.5, 0.1258], ["N", 0.0, 0.8333, 0.1258], ["N", 1.0, 0.3333, 0.1258], ["Ga", 0.1667, 0.6667, 0.1681], ["Ga", 0.3333, 1.0, 0.1681], ["Ga", 0.1667, 0.1667, 0.1681], ["Ga", 0.3333, 0.5, 0.1681], ["Ga", 0.5, 0.8333, 0.1681], ["Ga", 0.5, 0.3333, 0.1681], ["Ga", 0.6667, 0.6667, 0.1681], ["Ga", 0.8333, 1.0, 0.1681], ["Ga", 0.6667, 0.1667, 0.1681], ["Ga", 0.8333, 0.5, 0.1681], ["Ga", 0.0, 0.8333, 0.1681], ["Ga", 1.0, 0.3333, 0.1681], ["N", 0.0, 0.5, 0.1819], ["N", 0.1667, 0.8333, 0.1819], ["N", 0.0, 0.0, 0.1819], ["N", 0.1667, 0.3333, 0.1819], ["N", 0.3333, 0.6667, 0.1819], ["N", 0.3333, 0.1667, 0.1819], ["N", 0.5, 0.5, 0.1819], ["N", 0.6667, 0.8333, 0.1819], ["N", 0.5, 0.0, 0.1819], ["N", 0.6667, 0.3333, 0.1819], ["N", 0.8333, 0.6667, 0.1819], ["N", 0.8333, 0.1667, 0.1819], ["Ga", 0.0, 0.5, 0.2241], ["Ga", 0.1667, 0.8333, 0.2241], ["Ga", 0.0, 0.0, 0.2241], ["Ga", 0.1667, 0.3333, 0.2241], ["Ga", 0.3333, 0.6667, 0.2241], ["Ga", 0.3333, 0.1667, 0.2241], ["Ga", 0.5, 0.5, 0.2241], ["Ga", 0.6667, 0.8333, 0.2241], ["Ga", 0.5, 0.0, 0.2241], ["Ga", 0.6667, 0.3333, 0.2241], ["Ga", 0.8333, 0.6667, 0.2241], ["Ga", 0.8333, 0.1667, 0.2241], ["N", 0.1667, 0.6667, 0.2379], ["N", 0.3333, 1.0, 0.2379], ["N", 0.1667, 0.1667, 0.2379], ["N", 0.3333, 0.5, 0.2379], ["N", 0.5, 0.8333, 0.2379], ["N", 0.5, 0.3333, 0.2379], ["N", 0.6667, 0.6667, 0.2379], ["N", 0.8333, 1.0, 0.2379], ["N", 0.6667, 0.1667, 0.2379], ["N", 0.8333, 0.5, 0.2379], ["N", 0.0, 0.8333, 0.2379], ["N", 1.0, 0.3333, 0.2379], ["H", 0.3333, 1.0, 0.2599], ["H", 0.1667, 0.1667, 0.2599], ["H", 0.3333, 0.5, 0.2599], ["H", 0.5, 0.8333, 0.2599], ["H", 0.6667, 0.6667, 0.2599], ["H", 0.6667, 0.1667, 0.2599], ["H", 0.8333, 0.5, 0.2599], ["H", 0.0, 0.8333, 0.2599], ["H", 1.0, 0.3333, 0.2599], ["Hf", 0.6246, 0.4631, 0.6733], ["O", 0.6689, 0.9135, 0.7501], ["O", 0.0982, 0.0176, 0.7792], ["O", 0.5578, 0.0193, 0.6433], ["Hf", 0.4989, 0.3421, 0.933], ["O", 0.4493, 0.3515, 0.6979], ["Nd", 0.6191, 0.634, 0.867], ["Hf", 0.6627, 0.1949, 0.8742], ["Hf", 0.5426, 0.8531, 0.6688], ["O", 0.8491, 0.6451, 0.7823], ["O", 0.991, 0.6729, 0.9093], ["O", 0.9284, 0.7287, 0.6952], ["O", 0.1665, 0.3557, 0.6425], ["O", 0.865, 0.2517, 0.697], ["O", 0.1177, 0.5813, 0.6907], ["O", 0.5498, 0.7979, 0.8535], ["Hf", 0.0353, 0.3706, 0.6724], ["O", 0.5885, 0.5351, 0.8249], ["O", 0.075, 0.3531, 0.787], ["O", 0.6607, 0.3368, 0.9592], ["O", 0.4945, 0.0121, 0.9622], ["O", 0.8249, 0.6442, 0.6455], ["O", 0.1319, 0.7805, 0.7384], ["O", 0.9722, 0.9683, 0.6454], ["O", 0.3785, 0.1198, 0.7394], ["O", 0.3213, 0.3126, 0.781], ["Hf", 0.9795, 0.2749, 0.8234], ["O", 0.7002, 0.821, 0.7993], ["Hf", 0.2804, 0.6025, 0.8445], ["O", 0.8921, 0.0719, 0.8072], ["O", 0.4885, 0.0143, 0.8642], ["O", 0.6493, 0.6471, 0.6865], ["O", 0.345, 0.1978, 0.9605], ["Hf", 0.0189, 0.6635, 0.6659], ["Hf", 0.6409, 0.5583, 0.7851], ["O", 0.1663, 0.0046, 0.9099], ["Hf", 0.3273, 0.9385, 0.8325], ["O", 0.5279, 0.6389, 0.7622], ["Hf", 0.2616, 0.6976, 0.723], ["O", 0.159, 0.8241, 0.9615], ["O", 0.8233, 0.6509, 0.96], ["Hf", 0.4844, 0.8557, 0.8893], ["O", 0.6226, 0.2656, 0.8396], ["Hf", 0.6335, 0.7263, 0.7251], ["O", 0.9242, 0.4989, 0.7444], ["O", 0.0269, 0.1707, 0.9098], ["O", 0.386, 0.0896, 0.7993], ["Hf", 0.8841, 0.9602, 0.7715], ["O", 0.6938, 0.8416, 0.964], ["O", 0.2138, 0.5523, 0.7486], ["Hf", 0.7485, 0.0952, 0.7273], ["Hf", 0.3013, 0.3145, 0.6673], ["Hf", 0.6362, 0.2127, 0.7986], ["O", 0.1335, 0.4735, 0.9106], ["Hf", 0.6449, 0.1477, 0.9401], ["O", 0.652, 0.3324, 0.6432], ["Hf", 0.9886, 0.3117, 0.9308], ["O", 0.8577, 0.2135, 0.6442], ["O", 0.9833, 0.491, 0.6435], ["O", 0.0228, 0.0079, 0.9625], ["O", 0.4516, 0.7345, 0.7064], ["O", 0.2086, 0.8152, 0.7999], ["Hf", 0.2362, 0.1593, 0.8072], ["O", 0.3891, 0.8543, 0.7541], ["Hf", 0.3264, 0.5419, 0.9211], ["Hf", 0.5093, 0.8044, 0.7817], ["O", 0.575, 0.9885, 0.8066], ["Hf", 0.271, 0.9437, 0.7633], ["O", 0.1306, 0.2152, 0.836], ["O", 0.8378, 0.32, 0.8032], ["O", 0.3815, 0.7196, 0.6456], ["O", 0.5446, 0.2177, 0.909], ["O", 0.7417, 0.9072, 0.6963], ["Hf", 0.6658, 0.6843, 0.9429], ["O", 0.5247, 0.5097, 0.9616], ["O", 0.6424, 0.0319, 0.9062], ["O", 0.1632, 0.3267, 0.6965], ["O", 0.6764, 0.8252, 0.6431], ["O", 0.3384, 0.3583, 0.918], ["O", 0.1308, 0.307, 0.9598], ["O", 0.0811, 0.4754, 0.8378], ["O", 0.8202, 0.328, 0.9105], ["Nd", 0.1739, 0.3233, 0.7486], ["O", 0.3698, 0.5525, 0.8753], ["Hf", 0.1587, 0.1481, 0.9383], ["O", 0.6591, 0.1836, 0.7508], ["Hf", 0.7259, 0.9502, 0.8338], ["O", 0.5502, 0.7134, 0.912], ["O", 0.8322, 0.8095, 0.7416], ["Hf", 0.8312, 0.8261, 0.6697], ["O", 0.8036, 0.1484, 0.8534], ["O", 0.2844, 0.7707, 0.8586], ["O", 0.2948, 0.1651, 0.6454], ["O", 0.8201, 0.8722, 0.8594], ["O", 0.5985, 0.0366, 0.6958], ["Hf", 0.851, 0.518, 0.9319], ["Hf", 0.5611, 0.2936, 0.7351], ["O", 0.6747, 0.3349, 0.6971], ["Nd", 0.0458, 0.5483, 0.7857], ["O", 0.2116, 0.0177, 0.8439], ["Hf", 0.1725, 0.8275, 0.9215], ["O", 0.4761, 0.4596, 0.6452], ["O", 0.3563, 0.6616, 0.8058], ["O", 0.1528, 0.816, 0.6447], ["O", 0.9697, 0.4749, 0.9585], ["O", 0.9332, 0.1209, 0.7454], ["O", 0.5992, 0.3555, 0.7781], ["O", 0.3388, 0.6178, 0.9598], ["Hf", 0.6937, 0.1987, 0.6674], ["O", 0.3225, 0.7798, 0.9146], ["Hf", 0.8913, 0.6504, 0.7386], ["Nd", 0.0443, 0.0397, 0.871], ["O", 0.8214, 0.1792, 0.96], ["O", 0.6703, 0.5328, 0.7349], ["O", 0.6696, 0.5248, 0.9127]]}, "definitions": "The barrier for holes is the channel's valence edge less the insulator's, and that for electrons is the insulator's conduction edge less the channel's. By our own rule, the glass's valence edge passes over one filled level for every 20 anions, which in oxides usually puts it 0.2 to 0.7 eV under the highest, and with nitrogen can put it further. Its conduction edge passes over up to as many empty levels that are spread over fewer than ten atoms.", "run_times": ["r²SCAN and HSE06 on the channel's crystal in our DFT code (4 atoms): 11 s on 16 vCPUs (Intel Xeon).", "melt, quench and vibrations of the glass with PET-MAD, 6 runs (106 atoms): 1,720 to 1,969 s each on 4 vCPUs (AMD EPYC).", "r²SCAN relaxation of the glass in our DFT code, 6 runs (106 atoms): 198 to 349 s each on 16 vCPUs (AMD EPYC, Intel Xeon).", "levels of the glass in our DFT code, once with HSE06 and twice with dielectric-dependent PBE0, 6 runs (106 atoms): 651 to 879 s each on 16 vCPUs (AMD EPYC, Intel Xeon).", "melt and quench of the insulator on the channel with PET-MAD, 10 runs (283 atoms): 747 to 3,498 s each on 16 vCPUs (AMD EPYC, Intel Xeon).", "r²SCAN relaxation of the stack in our DFT code, 10 runs (373 atoms): 627 to 1,147 s each on 16 vCPUs (Intel Xeon)."]}